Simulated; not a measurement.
{"title": "A matched pair for the selective deposition of HfO₂: HfI₄, with no inhibitor, on TiN(100) and on SiO₂", "precursor": "HfI₄ [hafnium tetraiodide]", "series": ["Selective deposition: HfI₄ [hafnium tetraiodide], with no inhibitor, on two surfaces. The first is each member in turn, and the second is amorphous SiO₂ with 4.1 OH per nm²", "Selective deposition: each precursor, with no inhibitor, on two surfaces. The first is bare TiN(100), and the second is amorphous SiO₂ with 4.1 OH per nm²"], "method": "Plane-wave PAW DFT, on periodic slabs. Learned potentials quenched any glass and proposed the poses and paths, and r²SCAN+rVV10 refined the lowest, so it gives the structures, bond lengths and charges. The other functionals' energies are single points on those structures, with hybrids only where the slab has a gap. A lower pose or path may exist, and only a few sorts of first reaction were searched.", "known_errors": "Such calculations failed our test of whether they predict a measured selectivity. A kinetic rule, which we fixed beforehand, turned their energies into a call of growth on one surface, on the other, or with no selectivity. It was right for 22 of 50 published cases (44%), where always saying “no selectivity” is right for 25. Of the 25 selective cases it got 6 and had 3 backwards, and it called 9 of the other 25 selective. Where all the functionals agreed it was right for 19 of 38. On 24 further cases it got 11, as does that same guess. This tests the slabs, the energies and that rule together, and says nothing of any one energy's accuracy. The simpler comparisons of rates that are given here weren't tested themselves, and neither they nor the methods' agreement should be read as a forecast of whether or where a film grows. Each surface is one small, ideal patch, which is taken to stay as it is. A rate is that of the most reactive site that was found, however scarce, so a face with few such sites can seem as reactive as one with many. Steps, grain boundaries, dirt, later reactions, the precursor's decomposition in the gas and the growth of nuclei are left out, so a ratio of first steps' rates isn't a film's selectivity. This method's transition states missed our check against measurements: r²SCAN+rVV10 put 18 of 19, mostly of small molecules on silicon and metals, lower against the gas than experiments do, and was off by 0.38 eV on average (76% of their mean size, or 3.7 decades in a rate at 250 °C), and rev-vdW-DF2 by 0.30 eV (59%). A second check judged r²SCAN+rVV10's mean errors by pass marks that we fixed beforehand. Its measurements are mostly of small molecules, and its desorptions mostly of weakly bound ones, near 200 K. The 55 free-energy barriers to desorption from metals were 22% off, mostly too high, which passes, but is no better than guessing one value for all (rev-vdW-DF2 was 30% off, mostly too low, and misses). Without Au and Ag r²SCAN+rVV10's error is 32%, which would miss. The 31 on bare oxides and graphite were 18% off, which passes (rev-vdW-DF2 was 29% off, and misses). The 20 prefactors of desorption were 1.5 decades off, mostly too high, which only just passes, but is no better than guessing one value for all. The 16 free-energy barriers to a first reaction on metals were 26% off, mostly too low, which misses (rev-vdW-DF2 was 26% off, mostly too low, and misses). The 14 free-energy barriers to a layer's decomposition on metals were 51% off, mostly too high, which misses, and is no better than guessing one value for all (rev-vdW-DF2 was 50% off, and misses). The worst was four times too high, in a perfect layer that left its fragments no free site, and 3 more layers gave no value. The 10 chances that a precursor reacts at a collision were 4.2 decades off, too high in 8, which misses, and is no better than guessing one value for all (rev-vdW-DF2 was 4.0 decades off, too high in 8, and misses). About half of those references are our estimates from the dose that saturates a face, whereas the calculation is for its best site. The 12 chances that H₂ or CH₄ reacts at a collision with a metal were 1.6 decades off, too high in 12, which passes (rev-vdW-DF2 was 1.0 decades off, too high in 10, and passes). The 43 full layers' densities were 27% off, which misses. On metals the outcome was right for 42 of 43 molecules that react on heating, and 18 of 27 that leave whole, which misses. Another 5 of its slowest cases hadn't ended. No rate was checked for a precursor of Mo, Ru or Hf, on a native oxide, or for any precursor on a layer. The SiO₂ slab isn't in its lowest form. The values here count from the slab as it was prepared, unless they say otherwise.", "definitions": "Energies are electronic ones, in eV, with no zero-point term. A binding energy, a top and a reaction energy count from the surface and the molecule apart, and are negative where they lie lower. A reaction's top is its highest saddle, or what stands in for one, and its products may lie higher still. Its barrier is that top above the whole molecule's bound state, as it's given. No barrier was searched between that state and the gas or a path's start, so the desorption barrier is taken as the binding's size. A reaction's values are those of the site where its path was followed, and its product may lie lower at another. A table of the fastest reaction's rates takes each method's own fastest at each temperature. A star marks what is bound to the surface, and ·H a molecule or ligand that has taken up a hydrogen.", "rates": {"about": "Rates are by transition-state theory, from each named method's energies on r²SCAN+rVV10's structures, with a value for each temperature. The spread is the range of the methods' logarithms. rev-vdW-DF2 and optB88-vdW are close kin, so their agreement shows little. Gases are ideal, with their translation, rigid rotation, symmetry number and spin. Calculated vibrations are r²SCAN+rVV10's harmonic ones, of the whole molecule and of the surface's light atoms that it engages. A small imaginary one counts as real, and any under 50 cm⁻¹ is raised to that. Every site is taken to cover 0.2 nm², to match the calculated one, to ignore its neighbours and to trap each molecule that strikes it while it's empty. Desorption follows from that by detailed balance. “At once” marks a constant over kT/h, about 10¹³ s⁻¹, where this theory fails and no spread is given. A reaction's rate is how fast an unreacted site is converted for good, if that were its only reaction. A product can fall back until its by-product leaves, or until a further step uses it up, which is assumed to take a second. Only the time that a site spends unreacted is counted, so a rate can exceed that step's. The rate includes the wait for a molecule, so it can't exceed the collisions, and methods that all reach that limit may still differ on the barrier. Tunnelling, other conformers and a weakly bound molecule's free gliding are left out, so the spread isn't the whole error. These are single steps on an ideal face, and not rates of growth.", "celsius": [150, 250, 350], "pressures_Pa": {"precursor": 10}}, "surfaces": {"TiN(100)": {"is": "bare TiN(100)", "work_function_eV": {"r²SCAN+rVV10": 2.79}}, "SiO₂": {"is": "amorphous SiO₂ with 4.1 OH per nm²", "note": "This is one patch of 1.5 nm² of one glass, whose sites differ from each other and from other patches'. It has strained small rings, and hollows about 5 Å deep.", "its_form_here": "These are the values of another form of the surface, 0.02 eV below the prepared one in r²SCAN+rVV10, to which it relaxed once a molecule was taken off.", "slab's_band_edges_from_the_vacuum_eV": {"r²SCAN+rVV10": {"highest_filled": -7.92, "lowest_empty": -1.74}, "HSE06-D3(BJ)": {"highest_filled": -8.86, "lowest_empty": -1.55}}}}, "precursor_on_the_clean_surfaces": {"TiN(100)": {"cell": "1.16 nm², 104 atoms before the gas, 3×3 k-points and 510 eV", "whole_molecule": {"held_by": "1 bond between its Hf and the face's N and 4 bonds between its I and the face's Ti", "shortest_distances_Å": {"its Hf to the face's N": 2.04, "its I to the face's Ti": 2.97}, "its_most_stretched_bond": "Hf–I, by 6%", "bader_charge_of_the_bound_molecule_e": -0.48, "binding_energy_eV": {"r²SCAN+rVV10": -3.93, "rev-vdW-DF2": -3.45, "optB88-vdW": -3.59, "spread": "0.48 eV (12%)"}, "vibrations": "calculated", "desorption": {"log10_prefactor_per_second_at_250_C": 18.5, "log10_rate_constant_per_second": {"r²SCAN+rVV10": [-26.9, -18.2, -12.3], "rev-vdW-DF2": [-21.2, -13.6, -8.5], "optB88-vdW": [-23.0, -15.0, -9.6], "spread": [5.7, 4.6, 3.8]}}}, "fastest_reaction_by_r²SCAN+rVV10_at_250_C": {"equation": "HfI₄ → HfI₃* + I*", "doubts": ["Some of these results are doubtful; see the notes after them."], "sort": "scission of its Hf–I bond", "lengths_at_its_top_Å": {"Hf–I, parting": 4.32}, "bader_charge_of_the_gas's_atoms_at_its_end_e": -0.66, "barrier_eV": {"r²SCAN+rVV10": 1.03, "rev-vdW-DF2": 1.02, "optB88-vdW": 0.99, "spread": "0.04 eV (4%)"}, "top_eV": {"r²SCAN+rVV10": -2.89, "rev-vdW-DF2": -2.43, "optB88-vdW": -2.61, "spread": "0.46 eV (16%)"}, "reaction_energy_eV": {"r²SCAN+rVV10": -2.94, "rev-vdW-DF2": -2.4, "optB88-vdW": -2.59, "spread": "0.54 eV (18%)"}, "vibrations": "calculated", "log10_prefactor_per_second_at_250_C": 12.8, "notes_on_the_results": {"doubts": ["By r²SCAN+rVV10 at 250 °C its product mostly falls back, so its rate rests on the assumed further step, and would be higher if that is quicker."]}}, "log10_rate_of_the_fastest_reaction_per_site_per_second": {"r²SCAN+rVV10": [-11.1, -8.9, -7.3], "rev-vdW-DF2": [-11.8, -9.4, -7.8], "optB88-vdW": [-11.3, -9.0, -7.5], "spread": [0.7, 0.5, 0.5]}}, "SiO₂": {"cell": "1.45 nm², 101 atoms before the gas, 1×1 k-points and 540 eV", "whole_molecule": {"held_by": "2 bonds between its Hf and the face's O and 1 hydrogen bond between its I and the face's H", "shortest_distances_Å": {"its Hf to the face's O": 2.27, "its I to the face's H": 2.64}, "its_most_stretched_bond": "Hf–I, by 6%", "bader_charge_of_the_bound_molecule_e": -0.02, "binding_energy_eV": {"r²SCAN+rVV10": -1.35, "rev-vdW-DF2": -1.09, "optB88-vdW": -1.35, "HSE06-D3(BJ)": -1.64, "ωB97M-V": -1.52, "spread": "0.55 eV (41%)"}, "vibrations": "calculated", "desorption": {"log10_prefactor_per_second_at_250_C": 18.6, "log10_rate_constant_per_second": {"r²SCAN+rVV10": [3.4, 6.3, 8.3], "rev-vdW-DF2": [6.5, 8.8, 10.4], "optB88-vdW": [3.4, 6.3, 8.3], "HSE06-D3(BJ)": [0.0, 3.5, 5.9], "ωB97M-V": [1.4, 4.7, 6.9], "spread": [6.5, 5.3, 4.5]}}}, "fastest_reaction_by_r²SCAN+rVV10_at_250_C": {"equation": "O–H* + HfI₄ → O–HfI₃* + HI", "sort": "exchange of its I with the face's O–H", "lengths_at_its_top_Å": {"O–H, parting": 1.35, "H–I, forming": 1.8, "Hf–O, forming": 2.02}, "barrier_eV": {"r²SCAN+rVV10": 0.54, "rev-vdW-DF2": 0.51, "optB88-vdW": 0.49, "HSE06-D3(BJ)": 0.7, "ωB97M-V": 0.7, "spread": "0.21 eV (39%)"}, "top_eV": {"r²SCAN+rVV10": -0.81, "rev-vdW-DF2": -0.58, "optB88-vdW": -0.86, "HSE06-D3(BJ)": -0.94, "ωB97M-V": -0.83, "spread": "0.36 eV (44%)"}, "reaction_energy_with_the_by_product_in_the_gas_eV": {"r²SCAN+rVV10": -0.58, "rev-vdW-DF2": -0.41, "optB88-vdW": -0.64, "HSE06-D3(BJ)": -0.67, "ωB97M-V": -0.8, "spread": "0.39 eV (67%)"}, "the_same_with_the_product_settled_to_a_lower_form_which_the_rates_do_not_use_eV": {"r²SCAN+rVV10": -0.7, "rev-vdW-DF2": -0.58, "optB88-vdW": -0.75, "HSE06-D3(BJ)": -0.79, "ωB97M-V": -0.87, "spread": "0.29 eV (41%)"}, "desorption_barrier_of_the_by_product_eV": {"r²SCAN+rVV10": 0.32, "rev-vdW-DF2": 0.29, "optB88-vdW": 0.37, "HSE06-D3(BJ)": 0.41, "ωB97M-V": 0.3, "spread": "0.12 eV (38%)"}, "vibrations": "calculated", "log10_prefactor_per_second_at_250_C": 13.8}, "log10_rate_of_the_fastest_reaction_per_site_per_second": {"r²SCAN+rVV10": [4.0, 3.9, 3.9], "rev-vdW-DF2": [4.0, 3.9, 3.7], "optB88-vdW": [4.0, 3.9, 3.9], "HSE06-D3(BJ)": [4.0, 3.9, 3.9], "ωB97M-V": [4.0, 3.9, 3.9], "spread": [0.0, 0.0, 0.2]}}}, "comparison": {"about": "These are calculated steps on ideal slabs, and no forecast of whether or where a film grows, even where the methods agree. A rule that we built on such steps called 22 of 50 published cases of selective deposition rightly (44%), where always saying “no selectivity” gets 25. What follows comes from the same states as the rates above. The precursor's uptake is how often an empty site gains it for at least a second. Where the bound molecule stays that long, every collision is assumed to count, less any that a calculated saddle before that state turns back. Otherwise it's the collisions times the chance of its likeliest reaction that leaves its central atom there. It has a range where a product can fall back or carry that atom off, or where the whole molecule, if it ignored its neighbours, would fill most sites but leaves within a second, as the further step that uses that state up takes a second or no time. Where r²SCAN+rVV10 has a by-product leave within that second, its calculated exit is the further step, and gives no range.", "log10_of_the_precursor's_uptake_on_TiN(100)_over_that_on_SiO₂": {"r²SCAN+rVV10": [0.0, 0.0, 0.0], "rev-vdW-DF2": [0.0, 0.0, 0.2], "optB88-vdW": [0.0, 0.0, 0.0], "spread": [0.0, 0.0, 0.2]}, "at_250_C": "By r²SCAN+rVV10, on TiN(100) the precursor binds by 3.9 eV and stays, and is assumed to be taken up at every collision, which is an upper limit, as any barrier on its way in is left out. On SiO₂ the precursor is taken up by reacting (O–H* + HfI₄ → O–HfI₃* + HI), at about 10^4 s⁻¹. Its calculated uptake is within tenfold on the two by all 3 methods. It's over 1 s⁻¹ on both by all 3 methods."}, "run_times": {"about": "Measured hours of all the calculations that this pair draws on, most of which other records share. A card is a GPU.", "programs": ["dft", "dft", "PET-MAD-S 1.6.0", "simple-dftd3 1.7"], "r²SCAN+rVV10": {"core_hours": 258.68}, "rev-vdW-DF2": {"core_hours": 16.16}, "optB88-vdW": {"core_hours": 26.22}, "HSE06-D3(BJ)": {"core_hours": 0.84, "card_hours": 0.03}, "ωB97M-V": {"core_hours": 6.67, "card_hours": 0.06}, "searches, and other runs": {"core_hours": 67.12, "card_hours": 0.03}}}